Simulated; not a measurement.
{"formula": "Ba2YTaS6", "space_group": "R-3m", "property": "Bader charges", "method": {"name": "r²SCAN+rVV10, with Bader's analysis of the density", "program": "our DFT code", "known_error": "In our tests on over 100 crystals, our DFT code's and VASP's mean charges of an element differed by 0.01 e in the median, and by about 0.3 e at most, in perchlorates, where our DFT code's match a calculation with all the electrons."}, "notes": ["Sites are numbered by element in the order of the structure's list, and are given only where an element's atoms differ by 0.05 e or more.", "A Bader charge is not an oxidation state: in a salt it's usually smaller, and in an alloy it also counts how the atoms share the space.", "Our own script averages the atoms' charges, and gives any maximum of the density on a bond between two like atoms of a non-metal or metalloid to those atoms.", "The values leave out spin–orbit coupling."], "caution": "The crystal's structure or ground state is in some doubt; see the notes after the results.", "structure": {"cell": {"a": 6.977, "c": 37.166}, "sites": [["Ba", "6c", 0, 0, 0.1338], ["Ba", "6c", 0, 0, 0.2993], ["Y", "6c", 0, 0, 0.4137], ["Ta", "3a", 0, 0, 0], ["Ta", "3b", 0, 0, 0.5], ["S", "18h", 0.1616, 0.8384, 0.0379], ["S", "18h", 0.1665, 0.8335, 0.4616]], "relaxed_in": "r²SCAN+rVV10", "starting_structure": "a calculated one from the Alexandria database"}, "values": {"mean_charges_e": {"Ba": 1.57, "Y": 1.97, "Ta": 2.26, "S": -1.23}, "charges_of_unlike_sites_e": {"Ta1": 2.3, "Ta2": 2.21}, "mean_basin_volumes_Å3": {"Ba": 28.6, "Y": 13.6, "Ta": 11.5, "S": 29.8}}, "ground_state": {"method": "r²SCAN+rVV10", "program": "our DFT code", "energy_above_hull_meV_per_atom": 99, "magnetic_order": "none"}, "notes_on_the_results": {"notes": ["The remaining notes are on the crystal's structure and ground state.", "At its size, the gap in r²SCAN+rVV10 is typically 20 to 40% too narrow, by our tests, and can be under half the real one."]}, "run_times": {"this_property": ["Our DFT code, r²SCAN+rVV10 single point with Bader charges (20 atoms, 81 k-points): 15 s on 16 vCPUs (AMD EPYC)."]}}